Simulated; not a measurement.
{"material": "HfO2 with La on 6.25% of the cation sites and compensating vacancies on 1.56% of the O sites, as a (111) film at +2% biaxial strain", "wanted": "its permittivity, stiffness and piezoelectric constants", "series": ["Fluorite oxides with 2 La on cation sites and 1 anion vacancy, in a cell of 32 formula units, as a (111) film at +2% strain: the host changes", "HfO2 with 2 X on cation sites and 1 anion vacancy, in a cell of 32 formula units, as a (111) film at +2% strain: the element X changes", "HfO2 with 2 La on cation sites and 1 anion vacancy, in a cell of 32 formula units, as a (111) film: the strain changes", "HfO2 with 2n La on cation sites and n anion vacancies, in a cell of 32 formula units, as a (111) film at +2% strain: the number n changes"], "method": "Plane-wave PAW DFT in our DFT code, at 0 K, in a neutral periodic cell of 32 formula units, Hf30La2O63, with a smooth cutoff centred at 570 eV (510 in HSE06). Structures were searched with the learned potential PET-MAD, and relaxed on the forces of r²SCAN+rVV10. The cations are in one fixed quasi-random arrangement. Vacancies and guest anions are on the lowest sites that a search of each stress-free phase found. The search for the tetragonal phase leans against forms in which Hf and Zr lose their eighth bond, so such a form can lie lower. The film is a bulk cell with no surfaces, whose plane is held at this strain from the same composition's stress-free polar phase (positive is tensile). It can stretch and shear out of that plane. The other phases are clamped to that plane, each in the lowest of the orientations that fit it best. One that wasn't found may last in an orientation that fits less well. Values in r²SCAN, PBEsol and LDA are each relaxed again in that functional, on its own lattice. Gaps are between the last filled and the first empty level on four k-points that include Γ, after a search for lower electronic states, and HSE06's are on the r²SCAN+rVV10 structures. Optical permittivities and Born charges are by perturbation theory, on k-points that our DFT code refines. The ions' harmonic response, the stiffness and the Berry phases are by finite differences on the k-point (¼, ¼, ¼).", "definitions": "Permittivities are relative and at fixed strain, stiffnesses are at fixed field, and piezoelectric constants are the proper ones. All are those of one domain, with no part from moving walls, hopping defects or a change of phase. Axes 1, 2 and 3 are x, y and z, which lie along or near each cell's a, b and c. In the polar phase a is the long axis, and c points along the polarisation as counted from the fluorite structure. The tetragonal phase has a cell like the fluorite's, and its fourfold axis is that of its largest shift, which is usually a. d33f is along the normal of the film, with the plane across it clamped. A mean is a third of the trace. Stiffnesses are the slopes of the stress in the strained state, and C13 is that of σ3. The effective polar frequency is that at which one vibration with all the Born charges' strength would give the ions' part of the permittivity. The shifts are means along axis 3, for a field or a strain along it, and linearity is tested only there. Coordinations are Hoppe's effective ones.", "known_errors": ["Mean errors of r²SCAN+rVV10 against measurements at room temperature, with marks that were set beforehand: monoclinic and polar fluorites' static permittivity, 17% on 4 values (mark 25%); bulk yttria-stabilised zirconia's static permittivity, 21% on 4 values (mark 20%) and 44% on 1 change with doping, which misses; doped tetragonal and cubic films' static permittivity, 41% on 6 values (mark 25%), which misses; yttria-stabilised zirconia's optical permittivity, 9% on 1 value (mark 10%).", "For HfO2 and its alloys alone, the sizes were off by these amounts: static permittivity −31 to +145% (8 values).", "For ZrO2 and its alloys alone, the sizes were off by these amounts: static permittivity −11 to +27% (6 values); optical permittivity +9% (1 value).", "Laboratories differ by up to about half on these permittivities. Stiffnesses, piezoelectric constants, strained films and uncompensated vacancies weren't checked against measurements.", "Against denser k-meshes, in one or two doped cells, the semilocal permittivities, stiffnesses and e33 moved by 0.2% at most, and the shears' e by under 2%, but the one k-point splits tetragonal HfO2's two equal principal values by up to 6%.", "In 16 polar cells VASP, along our DFT code's patterns of shifts, differed on average by 2.9% in the ions' part of ε33, 3.7% in e33 and 0.6% in C33.", "In 3 doped hafnias, the standard deviation between two or three quasi-random arrangements was 0 to 2% in the monoclinic phase's mean static permittivity, 1 to 5% in the polar one's, 18 to 39% in the tetragonal one's and 7 to 43% in e33.", "In 5 doped zirconias, the standard deviation between two or three quasi-random arrangements was 0 to 1% in the monoclinic phase's mean static permittivity, 1 to 10% in the polar one's, 2 to 7% in the tetragonal one's and 3 to 32% in e33."], "doubts": ["Some of these results are doubtful; see the notes after them."], "phases": {"polar orthorhombic (Pca2₁)": {"mean_static_permittivity": {"r²SCAN+rVV10": 25.3, "r²SCAN": 26.6, "PBEsol": 27.0, "LDA": 25.1}, "static_permittivity_normal_to_the_film": {"r²SCAN+rVV10": 23.5, "r²SCAN": 24.5, "PBEsol": 25.1, "LDA": 23.8}, "static_permittivity_11_22_33": {"r²SCAN+rVV10": [21.2, 26.1, 28.7], "r²SCAN": [21.7, 27.8, 30.4], "PBEsol": [22.6, 28.4, 29.9], "LDA": [21.5, 26.4, 27.3]}, "mean_optical_permittivity": {"r²SCAN+rVV10": 4.69, "r²SCAN": 4.66, "PBEsol": 5.09, "LDA": 5.12}, "e33_C_per_m2": {"r²SCAN+rVV10": -1.56, "r²SCAN": -1.8, "PBEsol": -1.57, "LDA": -1.45}, "e31_C_per_m2": {"r²SCAN+rVV10": -2.95, "r²SCAN": -3.77, "PBEsol": -2.87, "LDA": -2.06}, "e32_C_per_m2": {"r²SCAN+rVV10": -2.03, "r²SCAN": -2.26, "PBEsol": -1.96, "LDA": -1.7}, "e15_C_per_m2": {"r²SCAN+rVV10": -0.5, "r²SCAN": -0.69, "PBEsol": -0.51, "LDA": -0.31}, "e24_C_per_m2": {"r²SCAN+rVV10": 0.58, "r²SCAN": 0.52, "PBEsol": 0.62, "LDA": 0.7}, "d33f_pm_per_V": {"r²SCAN+rVV10": -1.73, "r²SCAN": -2.01, "PBEsol": -1.15, "LDA": -0.6}, "C11_C22_C33_GPa": {"r²SCAN+rVV10": [275, 355, 360], "r²SCAN": [213, 345, 350], "PBEsol": [262, 341, 344], "LDA": [325, 365, 365]}, "C23_C13_C12_GPa": {"r²SCAN+rVV10": [110, 74, 96], "r²SCAN": [101, 47, 71], "PBEsol": [106, 72, 93], "LDA": [119, 98, 121]}, "C44_C55_C66_GPa": {"r²SCAN+rVV10": [82, 62, 101], "r²SCAN": [80, 47, 94], "PBEsol": [76, 55, 94], "LDA": [82, 69, 105]}, "gap_eV": {"r²SCAN+rVV10": 4.03, "r²SCAN": 4.07, "PBEsol": 3.55, "LDA": 3.53, "HSE06": 5.1}, "lattice_constants_A": {"r²SCAN+rVV10": [5.308, 5.088, 5.122], "r²SCAN": [5.328, 5.102, 5.137], "PBEsol": [5.302, 5.088, 5.119], "LDA": [5.251, 5.045, 5.075]}, "what_explains_them_in_r²SCAN+rVV10": {"angles_deg": [91.4, 91.4, 91.3], "volume_per_cation_site_A3": 34.55, "density_g_per_cm3": 9.972, "by_element": {"La": {"coordination": 6.5, "bond_A": 2.406, "bader_charge_e": 2.14, "mean_born_charge_e": 4.26, "shift_against_O_pm_per_MV_per_cm": 1.21, "shift_against_O_pm_per_percent_of_strain": -2.06}, "Hf": {"coordination": 6.5, "bond_A": 2.137, "bader_charge_e": 2.73, "mean_born_charge_e": 5.18, "shift_against_O_pm_per_MV_per_cm": 1.03, "shift_against_O_pm_per_percent_of_strain": -1.07}, "O": {"coordination": 3.3, "bond_A": 2.144, "bader_charge_e": -1.37, "mean_born_charge_e": -2.6}}, "mean_stress_in_the_plane_GPa": 6.4, "anions'_mean_polar_shift_A": 0.255, "vacancies'_and_guest_anions'_sites": [{"what": "anion vacancy", "bonded_sites": ["Hf", "Hf", "La"], "nearest_dopant_A": 2.1}], "effective_polar_frequency_per_cm": 268, "ions'_part_of_the_permittivity_33": {"linear": 24.0, "between fields of ±1 MV/cm": 24.1}, "with_the_ions_clamped": {"e33_C_per_m2": 0.56, "C33_GPa": 418}, "ions'_part_of_e33_C_per_m2": {"linear": -2.11, "between strains of ±0.5%": -2.12}}}, "tetragonal (P4₂/nmc)": {"orientation": "It has its fourfold axis at about 55° to the film's normal.", "mean_static_permittivity": {"r²SCAN+rVV10": 28.8, "r²SCAN": 29.1, "PBEsol": 30.0, "LDA": 27.9}, "static_permittivity_normal_to_the_film": {"r²SCAN+rVV10": 23.9, "r²SCAN": 24.5, "PBEsol": 24.9, "LDA": 23.8}, "static_permittivity's_principal_values": {"r²SCAN+rVV10": [21.3, 27.7, 37.4], "r²SCAN": [21.5, 28.6, 37.2], "PBEsol": [22.7, 28.8, 38.5], "LDA": [22.2, 27.6, 33.9]}, "mean_optical_permittivity": {"r²SCAN+rVV10": 4.67, "r²SCAN": 4.64, "PBEsol": 5.07, "LDA": 5.1}, "gap_eV": {"r²SCAN+rVV10": 4.65, "r²SCAN": 4.66, "PBEsol": 4.11, "LDA": 4.08, "HSE06": 5.82}, "lattice_constants_A": {"r²SCAN+rVV10": [5.219, 5.14, 5.122], "r²SCAN": [5.24, 5.15, 5.135], "PBEsol": [5.21, 5.141, 5.118], "LDA": [5.159, 5.101, 5.073]}, "share_of_Hf_and_Zr_with_eight_bonds_of_those_that_vacancies_allow": {"r²SCAN+rVV10": 0.15, "r²SCAN": 0.19, "PBEsol": 0.19, "LDA": 0.27}, "what_explains_them_in_r²SCAN+rVV10": {"angles_deg": [90.8, 92.5, 91.7], "volume_per_cation_site_A3": 34.3, "density_g_per_cm3": 10.047, "by_element": {"La": {"coordination": 7.6, "bond_A": 2.444, "bader_charge_e": 2.16, "mean_born_charge_e": 4.21, "shift_against_O_pm_per_MV_per_cm": 1.01}, "Hf": {"coordination": 6.5, "bond_A": 2.132, "bader_charge_e": 2.73, "mean_born_charge_e": 5.17, "shift_against_O_pm_per_MV_per_cm": 1.12}, "O": {"coordination": 3.3, "bond_A": 2.143, "bader_charge_e": -1.37, "mean_born_charge_e": -2.6}}, "mean_stress_in_the_plane_GPa": 3.1, "anions'_mean_tetragonal_shift_along_a_b_c_A": [0.27, 0.04, 0.07], "vacancies'_and_guest_anions'_sites": [{"what": "anion vacancy", "bonded_sites": ["Hf", "Hf", "Hf", "Hf"], "nearest_dopant_A": 4.1}], "effective_polar_frequency_per_cm": 247, "ions'_part_of_the_permittivity_33": {"linear": 26.7, "between fields of ±1 MV/cm": 26.9}}}, "monoclinic (P2₁/c)": {"orientation": "It has its long axis (when stress-free) at about 55° to the film's normal, its twofold axis at about 55° to the film's normal and the normal within its obtuse angle.", "mean_static_permittivity": {"r²SCAN+rVV10": 19.1, "r²SCAN": 19.5, "PBEsol": 20.0, "LDA": 19.1}, "static_permittivity_normal_to_the_film": {"r²SCAN+rVV10": 19.8, "r²SCAN": 20.1, "PBEsol": 20.6, "LDA": 19.6}, "static_permittivity's_principal_values": {"r²SCAN+rVV10": [16.4, 19.8, 21.1], "r²SCAN": [16.4, 20.3, 21.7], "PBEsol": [16.9, 20.9, 22.2], "LDA": [16.3, 19.9, 21.1]}, "mean_optical_permittivity": {"r²SCAN+rVV10": 4.7, "r²SCAN": 4.66, "PBEsol": 5.09, "LDA": 5.12}, "gap_eV": {"r²SCAN+rVV10": 4.1, "r²SCAN": 4.16, "PBEsol": 3.61, "LDA": 3.56, "HSE06": 5.16}, "lattice_constants_A": {"r²SCAN+rVV10": [5.135, 5.321, 4.973], "r²SCAN": [5.156, 5.332, 4.989], "PBEsol": [5.132, 5.323, 4.968], "LDA": [5.08, 5.283, 4.925]}, "what_explains_them_in_r²SCAN+rVV10": {"angles_deg": [90.4, 95.3, 90.6], "volume_per_cation_site_A3": 33.82, "density_g_per_cm3": 10.188, "by_element": {"La": {"coordination": 6.1, "bond_A": 2.368, "bader_charge_e": 2.13, "mean_born_charge_e": 4.31, "shift_against_O_pm_per_MV_per_cm": 0.7}, "Hf": {"coordination": 6.6, "bond_A": 2.124, "bader_charge_e": 2.71, "mean_born_charge_e": 5.13, "shift_against_O_pm_per_MV_per_cm": 0.55}, "O": {"coordination": 3.3, "bond_A": 2.127, "bader_charge_e": -1.36, "mean_born_charge_e": -2.58}}, "mean_stress_in_the_plane_GPa": -2.0, "vacancies'_and_guest_anions'_sites": [{"what": "anion vacancy", "bonded_sites": ["Hf", "Hf", "La"], "nearest_dopant_A": 2.1}], "effective_polar_frequency_per_cm": 325, "ions'_part_of_the_permittivity_33": {"linear": 15.0, "between fields of ±1 MV/cm": 15.0}}}}, "changes": {"from": "HfO2 with La on 6.25% of the cation sites and compensating vacancies on 1.56% of the O sites, as a (111) film at 0% biaxial strain", "the polar phase's static permittivity normal to the film": {"r²SCAN+rVV10": 1.3, "r²SCAN": 1.5, "PBEsol": 1.6, "LDA": 1.6, "methods_agree_on_the_sign": "yes"}, "the polar phase's e33, in C/m²": {"r²SCAN+rVV10": -0.15, "r²SCAN": -0.5, "PBEsol": -0.22, "LDA": 0.04, "methods_agree_on_the_sign": "no"}, "the polar phase's d33 with its plane clamped, in pm/V": {"r²SCAN+rVV10": 1.36, "r²SCAN": 1.5, "PBEsol": 1.75, "LDA": 1.77, "methods_agree_on_the_sign": "yes"}, "the tetragonal phase's static permittivity normal to the film, with its fourfold axis at about 55° to the film's normal": {"r²SCAN+rVV10": -9.2, "r²SCAN": -9.4, "PBEsol": -11.6, "LDA": -10.3, "methods_agree_on_the_sign": "yes", "note": "In at least one method the other case's tetragonal cell is far from its pure phase."}}, "r²SCAN+rVV10_structure_of_the_polar_phase": {"cell_A": [[10.615, -0.114, -0.14], [-0.123, 10.174, -0.14], [-0.123, -0.114, 10.243]], "fractional_positions": {"La": "0.9918 0.9970 0.9951; 0.7545 0.5093 0.7534", "Hf": "0.9847 0.9898 0.5011; 0.0220 0.7504 0.7412; 0.0204 0.7551 0.2459; 0.9870 0.4872 0.0001; 0.9832 0.4889 0.4980; 0.0137 0.2613 0.7481; 0.0151 0.2626 0.2531; 0.7650 0.9882 0.7409; 0.7672 0.9978 0.2566; 0.7369 0.7676 0.0182; 0.7365 0.7607 0.4945; 0.7668 0.4919 0.2507; 0.7332 0.2563 0.0020; 0.7346 0.2553 0.5004; 0.4836 0.9885 0.9989; 0.4820 0.9917 0.4973; 0.4935 0.7609 0.7380; 0.5140 0.7566 0.2468; 0.4858 0.4865 0.0061; 0.4872 0.4867 0.5052; 0.5137 0.2495 0.7486; 0.5167 0.2571 0.2494; 0.2607 0.9939 0.7518; 0.2678 0.9959 0.2495; 0.2384 0.7527 0.0002; 0.2341 0.7590 0.4967; 0.2715 0.4883 0.7515; 0.2703 0.4934 0.2550; 0.2342 0.2629 0.0056; 0.2338 0.2564 0.5020", "O": "0.8437 0.8382 0.8649; 0.8871 0.8533 0.6237; 0.8630 0.8608 0.3779; 0.8762 0.8479 0.1363; 0.9516 0.5898 0.8219; 0.8289 0.5983 0.5502; 0.9368 0.5894 0.3119; 0.8110 0.5870 0.0477; 0.8721 0.3410 0.8813; 0.8868 0.3548 0.6209; 0.8610 0.3586 0.3751; 0.8856 0.3644 0.1302; 0.9272 0.0888 0.7917; 0.8112 0.0828 0.5598; 0.9354 0.0951 0.3250; 0.8088 0.1011 0.0884; 0.6050 0.8561 0.8780; 0.6269 0.8873 0.6244; 0.6106 0.8904 0.3768; 0.6333 0.9008 0.1286; 0.5892 0.6439 0.5992; 0.6846 0.6611 0.3180; 0.5740 0.6557 0.0763; 0.6060 0.3770 0.8828; 0.6271 0.3784 0.6195; 0.6158 0.3962 0.3748; 0.6351 0.3922 0.1272; 0.6775 0.1416 0.8302; 0.5713 0.1493 0.5779; 0.6782 0.1589 0.3253; 0.5626 0.1584 0.0752; 0.3595 0.8577 0.8712; 0.3790 0.8632 0.6195; 0.3607 0.8592 0.3709; 0.3910 0.8577 0.1215; 0.4565 0.5903 0.8300; 0.3336 0.6028 0.5848; 0.4369 0.5973 0.3347; 0.3261 0.5939 0.0798; 0.3621 0.3587 0.8780; 0.3861 0.3574 0.6283; 0.3648 0.3600 0.3801; 0.3848 0.3574 0.1304; 0.4302 0.0882 0.8249; 0.3189 0.0963 0.5777; 0.4333 0.0952 0.3270; 0.3166 0.0898 0.0725; 0.1229 0.8766 0.8635; 0.1353 0.8941 0.6193; 0.1123 0.8916 0.3756; 0.1477 0.8810 0.1314; 0.1959 0.6506 0.8223; 0.0781 0.6543 0.5699; 0.1844 0.6559 0.3236; 0.0689 0.6598 0.0686; 0.1182 0.3906 0.8788; 0.1382 0.3940 0.6284; 0.1159 0.3936 0.3790; 0.1381 0.4077 0.1284; 0.1739 0.1504 0.8339; 0.0696 0.1600 0.5717; 0.1840 0.1578 0.3258; 0.0763 0.1807 0.0859"}}, "notes_on_the_results": {"doubts": ["In every method the tetragonal cell has distorted with the cell's own period, and only 15 to 27% of the Hf and Zr that could have eight bonds keep them. That can halve its permittivity."]}, "run_times": ["one phase's search with PET-MAD, and its r²SCAN+rVV10 relaxations in our DFT code, 3 runs (95 atoms): 858 to 1,391 s each on 4 vCPUs (AMD EPYC).", "one phase's search with PET-MAD, and its r²SCAN+rVV10 relaxations in our DFT code, 3 runs (95 atoms): 836 to 1,743 s each on 8 vCPUs (AMD EPYC).", "one phase's r²SCAN+rVV10 relaxations in our DFT code as a clamped film, with starts and steps from PET-MAD, 3 runs (95 atoms): 250 to 2,115 s each on 8 vCPUs (AMD EPYC, Intel Xeon).", "r²SCAN+rVV10 relaxations and responses to fields and strains, for 3 phases, in our DFT code (95 atoms): 5,539 s on 16 vCPUs (AMD EPYC).", "the phases relaxed again in r²SCAN, in our DFT code, with steps from PET-MAD (95 atoms): 585 s on 8 vCPUs (Intel Xeon).", "r²SCAN relaxations and responses to fields and strains, for 3 phases, in our DFT code (95 atoms): 2,358 s on 16 vCPUs (AMD EPYC).", "the phases relaxed again in PBEsol, in our DFT code, with steps from PET-MAD (95 atoms): 578 s on 8 vCPUs (Intel Xeon).", "PBEsol relaxations and responses to fields and strains, for 3 phases, in our DFT code (95 atoms): 4,039 s on 16 vCPUs (Intel Xeon).", "the phases relaxed again in LDA, in our DFT code, with steps from PET-MAD (95 atoms): 312 s on 8 vCPUs (Intel Xeon).", "LDA relaxations and responses to fields and strains, for 3 phases, in our DFT code (95 atoms): 1,939 s on 16 vCPUs (AMD EPYC).", "HSE06 single points in our DFT code, with a search for lower electronic states (95 atoms): 32 s on one H100."]}